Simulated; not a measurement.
{"material": "amorphous Si₅₀Al₃₂Li₁₈ oxide", "family": "silicate glasses and oxynitrides", "design": {"base": "Si", "second": "Al", "second_percent": 32, "third": "Li", "third_percent": 18, "fourth": null, "fourth_percent": 0, "nitrogen": 0}, "nominal_atomic_percent": {"Al": 12.45, "Li": 7.0, "O": 61.09, "Si": 19.46}, "method": "One cell of this glass, which learned potentials quenched from the melt and DFT then relaxed. One cell's values scatter about the glass's. Springs kept the hot anions from pairing. So fast a quench leaves more disorder than a real glass has, and the composition may really crystallise or unmix. VASP then calculated the cells in r²SCAN+rVV10 at one k-point, without spin. A cell counts as relaxed if no force is over 0.15 eV/Å. A learned potential proposes how the ions follow a strain or a field, and directions in which it slides are pinned. That can leave one cell's modulus a fifth too high. The moduli are Voigt's averages, an upper bound. Neighbours are counted within 1.32 times the cation's usual distance to its three nearest anions, and their means are over the cations. The mean bond length averages each kind of bond's median. The formation energy is from the elements' crystals and molecules, whose runs had their own cutoff and k-meshes, with no correction. The electrons' responses are plain r²SCAN's. The spectrum is of independent electrons on a finer mesh, with the empty bands raised by HSE06's shift. Tauc's line is fitted where α is 30,000 to 200,000 per cm, and no gap is given where it ends well below the cells' lowest transitions. The index is at 633 nm, from ε∞ in a finite field, with that spectrum's dispersion.", "check_against_measurements": {"summary": "Against measurements on dense films and bulk glasses of oxides and oxynitrides, this method's mean error, and its root-mean-square error in a change, were: density 1% low and 5% (45 cases); Young's modulus 18% low and 21% (29 cases); index 1% high and 3% (34 cases); dielectric constant κ 3% low and 37% (76 cases); Tauc gap 13% low and 23% (31 cases, and 1 with no value). Over amorphous materials of all sorts, they were 1% high and 2% for 50 bond lengths, and 1% high and 13% for 53 coordination numbers. No formation energy or thermal conductivity was compared.", "properties": {"density": {"bar": "met", "least_change_taken_as_resolved": "12%"}, "Young's modulus": {"bar": "missed, with an error in a change of 21% (23% among films), against a bar of 11% and 64% for predicting no change", "least_change_taken_as_resolved": "26%"}, "refractive index": {"bar": "missed, with an error in a change of 4.1% among films, against a bar of 3.5% and 19% for predicting no change", "least_change_taken_as_resolved": "7%"}, "dielectric constant κ": {"bar": "missed, with an error in a change of 37% (45% among films), against a bar of 15% and 90% for predicting no change", "least_change_taken_as_resolved": "45%"}, "Tauc gap": {"bar": "missed, with an error in a change of 23%, against a bar of 9% and 39% for predicting no change", "least_change_taken_as_resolved": "26%"}, "mean bond length": {"bar": "missed, with an error in a change of 2.7% among films, against a bar of 2% and 22% for predicting no change", "least_change_taken_as_resolved": "4%"}, "mean coordination number": {"bar": "missed, with an error in a change of 13% (15% among films), against a bar of 10% and 69% for predicting no change", "least_change_taken_as_resolved": "17%"}}}, "atoms_in_the_cell": {"Al": 13, "Li": 7, "O": 63, "Si": 20}, "density_g_per_cm3": 2.507, "youngs_modulus_gpa": 79.146, "mean_coordination": 3.95, "mean_bond_length_angstrom": 1.729, "formation_energy_ev_per_atom": -2.979, "static_dielectric_constant": 5.496, "refractive_index": 1.548, "tauc_gap_ev": 6.368, "bulk_modulus_gpa": 48.949, "shear_modulus_gpa": 32.16, "electronic_dielectric_constant": 2.365, "hse06_gap_between_levels_at_gamma_ev": 5.761, "failures": [], "structure_from_the_learned_potential": {"cubic_cell_side_angstrom": 10.935, "positions_angstrom": {"Al": [[3.97, 3.115, 5.9], [9.939, 4.668, 10.787], [0.204, 2.756, 4.248], [6.386, 6.929, 4.168], [0.058, 0.827, 8.51], [6.374, 2.036, 1.037], [1.047, 9.778, 6.042], [8.815, 2.621, 5.277], [5.829, 7.183, 9.233], [10.35, 5.494, 4.561], [8.506, 6.376, 2.227], [2.148, 9.724, 9.725], [8.78, 7.023, 10.649]], "Li": [[6.267, 1.935, 6.924], [3.37, 5.62, 7.719], [4.966, 10.519, 10.699], [3.727, 0.241, 4.21], [0.092, 3.779, 7.265], [0.814, 7.205, 2.894], [3.668, 6.911, 2.822]], "O": [[3.283, 9.752, 0.13], [0.931, 2.387, 8.394], [9.979, 1.39, 4.55], [9.515, 10.079, 0.51], [1.267, 6.091, 8.42], [2.998, 3.855, 7.407], [4.057, 10.118, 2.518], [4.645, 1.818, 4.79], [1.096, 5.524, 3.898], [5.341, 8.872, 8.92], [7.536, 7.281, 9.569], [6.071, 10.138, 4.322], [6.119, 5.946, 5.5], [5.059, 10.929, 7.129], [9.281, 3.006, 6.899], [7.042, 10.836, 8.747], [10.562, 5.873, 6.279], [7.337, 2.464, 8.568], [5.212, 7.912, 3.271], [9.398, 4.071, 9.277], [4.818, 1.552, 0.364], [6.764, 9.062, 6.705], [8.553, 10.404, 5.443], [2.8, 10.182, 5.652], [3.983, 4.045, 10.535], [7.192, 2.16, 5.116], [3.037, 1.556, 6.772], [1.079, 3.545, 5.543], [6.381, 1.454, 2.678], [10.716, 1.429, 0.984], [5.463, 3.663, 6.662], [7.52, 1.246, 0.025], [0.356, 0.032, 7.054], [9.041, 10.261, 2.955], [7.569, 4.89, 7.506], [0.75, 10.849, 9.992], [0.188, 3.956, 0.821], [0.881, 8.219, 6.774], [0.17, 9.877, 4.523], [9.723, 6.535, 3.369], [4.378, 5.377, 1.802], [6.432, 3.791, 1.053], [4.784, 6.649, 10.525], [7.647, 8.089, 4.42], [2.255, 5.94, 10.902], [5.785, 3.82, 3.575], [8.654, 5.508, 0.715], [6.747, 9.67, 1.751], [1.321, 8.251, 9.914], [5.266, 6.075, 7.949], [9.419, 1.006, 9.129], [10.524, 6.401, 10.383], [3.386, 1.898, 9.24], [1.164, 2.547, 2.893], [6.861, 5.93, 2.724], [1.208, 10.24, 1.562], [9.679, 3.85, 4.313], [2.236, 6.049, 6.132], [2.281, 2.303, 0.62], [8.589, 7.946, 1.306], [2.832, 10.23, 8.264], [3.44, 4.263, 4.681], [2.393, 8.033, 2.212]], "Si": [[6.061, 9.869, 7.913], [0.864, 2.602, 1.327], [5.997, 2.256, 4.006], [5.84, 4.679, 2.224], [2.698, 9.47, 1.63], [2.486, 2.498, 8.044], [3.641, 2.472, 10.724], [0.91, 6.658, 6.894], [0.047, 10.842, 0.563], [7.878, 1.129, 9.411], [2.019, 4.832, 5.038], [8.394, 3.645, 8.109], [3.844, 5.541, 0.205], [7.283, 9.431, 5.222], [3.434, 10.882, 6.958], [1.166, 6.694, 9.939], [5.541, 9.471, 2.917], [8.424, 9.569, 1.646], [9.745, 10.671, 4.368], [6.078, 5.15, 6.888]]}}, "structure_relaxed_by_dft": {"cubic_cell_side_angstrom": 10.925, "positions_angstrom": {"Al": [[3.962, 3.108, 5.893], [9.937, 4.67, 10.776], [0.206, 2.75, 4.241], [6.374, 6.926, 4.169], [0.06, 0.828, 8.495], [6.376, 2.032, 1.04], [1.048, 9.776, 6.028], [8.806, 2.605, 5.27], [5.819, 7.172, 9.235], [10.331, 5.493, 4.55], [8.488, 6.383, 2.22], [2.156, 9.727, 9.713], [8.774, 7.026, 10.634]], "Li": [[6.243, 1.917, 6.936], [3.357, 5.631, 7.73], [4.994, 10.49, 10.682], [3.657, 0.269, 4.17], [0.092, 3.784, 7.259], [0.799, 7.176, 2.869], [3.648, 6.902, 2.855]], "O": [[3.287, 9.748, 0.128], [0.927, 2.388, 8.394], [9.974, 1.386, 4.536], [9.517, 10.066, 0.504], [1.276, 6.098, 8.411], [2.987, 3.861, 7.391], [4.04, 10.118, 2.527], [4.629, 1.809, 4.783], [1.088, 5.507, 3.89], [5.32, 8.856, 8.921], [7.525, 7.272, 9.556], [6.074, 10.129, 4.328], [6.09, 5.944, 5.497], [5.061, 10.923, 7.122], [9.273, 2.99, 6.891], [7.006, 10.826, 8.783], [10.558, 5.864, 6.269], [7.328, 2.463, 8.575], [5.206, 7.913, 3.275], [9.395, 4.073, 9.265], [4.837, 1.543, 0.346], [6.771, 9.056, 6.719], [8.555, 10.39, 5.445], [2.793, 10.181, 5.629], [3.972, 4.035, 10.537], [7.185, 2.136, 5.117], [3.038, 1.561, 6.76], [1.082, 3.53, 5.539], [6.364, 1.44, 2.674], [10.702, 1.436, 0.976], [5.453, 3.651, 6.663], [7.549, 1.256, 0.048], [0.369, 0.054, 7.029], [9.021, 10.263, 2.949], [7.566, 4.884, 7.485], [0.755, 10.847, 9.972], [0.214, 3.957, 0.801], [0.884, 8.223, 6.769], [0.17, 9.857, 4.509], [9.717, 6.54, 3.355], [4.366, 5.36, 1.822], [6.431, 3.786, 1.058], [4.794, 6.635, 10.539], [7.646, 8.072, 4.428], [2.255, 5.939, 10.895], [5.79, 3.809, 3.585], [8.655, 5.51, 0.714], [6.729, 9.674, 1.744], [1.328, 8.255, 9.906], [5.256, 6.061, 7.958], [9.405, 0.977, 9.095], [10.516, 6.405, 10.369], [3.391, 1.895, 9.219], [1.173, 2.545, 2.888], [6.854, 5.922, 2.73], [1.21, 10.246, 1.56], [9.668, 3.844, 4.31], [2.237, 6.051, 6.115], [2.289, 2.264, 0.617], [8.563, 7.946, 1.3], [2.834, 10.219, 8.246], [3.439, 4.255, 4.67], [2.384, 8.022, 2.197]], "Si": [[6.049, 9.858, 7.919], [0.877, 2.597, 1.318], [5.989, 2.24, 4.008], [5.836, 4.669, 2.234], [2.695, 9.465, 1.625], [2.483, 2.5, 8.033], [3.647, 2.456, 10.708], [0.912, 6.66, 6.884], [0.051, 10.839, 0.554], [7.872, 1.126, 9.414], [2.017, 4.821, 5.032], [8.387, 3.64, 8.098], [3.84, 5.531, 0.222], [7.281, 9.417, 5.229], [3.435, 10.875, 6.94], [1.17, 6.698, 9.934], [5.531, 9.475, 2.92], [8.407, 9.575, 1.635], [9.737, 10.66, 4.361], [6.065, 5.142, 6.885]]}}, "run_times": ["melt and quench on the learned potential PET-MAD-S 1.6 (with VASP's single points, to correct its pressure), 6 runs (102 to 103 atoms): 5,488 to 5,914 s each on 4 vCPUs (AMD EPYC).", "r²SCAN+rVV10 relaxation in VASP, 6 runs (102 to 103 atoms): 205 to 929 s each on 16 vCPUs (AMD EPYC, Intel Xeon).", "r²SCAN response to a field in VASP, 4 runs (102 to 103 atoms): 706 to 1,368 s each on 16 vCPUs (AMD EPYC).", "r²SCAN+rVV10 force constants in VASP, 4 runs (102 to 103 atoms): 566 to 777 s each on 16 vCPUs (AMD EPYC).", "r²SCAN+rVV10 elastic constants in VASP, 6 runs (102 to 103 atoms): 609 to 1,284 s each on 16 vCPUs (AMD EPYC, Intel Xeon).", "HSE06 levels in VASP, 4 runs (102 to 103 atoms): 101 to 231 s each on 16 vCPUs (AMD EPYC, Intel Xeon).", "r²SCAN optical spectrum in VASP, 4 runs (102 to 103 atoms): 498 to 847 s each on 16 vCPUs (AMD EPYC, Intel Xeon).", "r²SCAN response to a field in VASP (again, by damped steps, as the Born charges had missed their sum rule) (103 atoms): 2,486 s on 16 vCPUs (AMD EPYC)."]}